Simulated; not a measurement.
{"formula": "Ta2C", "space_group": "P-3m1", "property": "lattice thermal conductivity", "of": {"temperature_K": 600}, "method": {"name": "the phonons' Boltzmann equation with three-phonon, four-phonon and isotope scattering but none by electrons, and wave-like tunnelling between branches, on forces from r²SCAN", "program": "The DFT code, phono3py 4.13 and FourPhonon 1.3, with our own scripts for the force constants", "known_error": "In our test on six metals, against the lattice's part in published calculations that have the electrons' scattering, three came within 15% and three were about 2 to 4 times too high, and four carbides and nitrides that we checked for their high values were 4 to 9 times too high."}, "notes": ["The conductivity is a mean over directions, for the perfect lattice as it is at 0 K, whether or not that survives to this temperature.", "The force constants were fitted to the forces in 96 randomly displaced supercells, without the long-range forces of Born charges, which need a gap.", "In r²SCAN the crystal has no gap, or one of under 0.1 eV. Heat that electrons carry, which is most of a good metal's, is left out, and so is their scattering of phonons. In our test, InAs, InSb and black phosphorus, whose calculated gaps are under 0.1 eV, came within 13% of their measured conductivities. Cu, TiC and θ-TaN came within 15% of the lattice's part in published calculations that have that scattering, but W was 4 times as high. Al was about 2 to 3.5 times as high as published even without it.", "The strongest bonds set the cubic forces' share, which says little of a loosely held atom.", "The carriers' medians are weighted by the heat that each mode carries, and that of the free path needn't be the product of the other two. These medians follow whichever modes still carry the heat, so more scattering can raise them.", "The carriers' speed along a direction is only its part that way, and the figures that name no direction are of the mean.", "Branches are counted from the lowest at each wavevector.", "The phonons' mesh has 5,733 wavevectors, and a listed mode's share of the heat is that of all its equivalent wavevectors together. The modes nearest Γ also stand for the longer waves that the mesh misses, so their shares, and those of the lowest frequencies, depend on the mesh. The four-phonon rates are sampled at random, so the lifetime and share of a mode that is scattered mostly that way can be far off.", "The grains' walls are taken to scatter every phonon.", "The heat capacity and the diffusivity too are the vibrations' alone.", "The supercells' electrons are smeared by 0.2 eV, which weakens any anomaly that comes from the Fermi surface.", "Wavevectors q are in the reciprocal axes of the conventional cell.", "The values leave out spin–orbit coupling."], "caution": "Some of these results are doubtful; see the notes after them.", "values": {"conductivity_W_per_m_K": 84, "conductivity_by_axis_W_per_m_K": {"a": 110, "b": 110, "c": 39}, "isotopically_pure_conductivity_W_per_m_K": 84, "conductivity_in_100_nm_grains_W_per_m_K": 36, "lattice_thermal_diffusivity_mm2_per_s": 30, "isochoric_heat_capacity_MJ_per_m3_K": 2.8, "heat_carriers": {"median_free_path_nm": 140, "median_speed_km_per_s": 2.1, "median_lifetime_ps": 46, "percent_of_heat_capacity_that_carries_half_the_heat": 10}, "heat_carriers_along_the_best_direction": {"median_speed_km_per_s": 1.5, "median_lifetime_ps": 45, "percent_of_heat_capacity_that_carries_half_the_heat": 5.8}, "heat_carriers_along_the_worst_direction": {"median_speed_km_per_s": 1.4, "median_lifetime_ps": 50, "percent_of_heat_capacity_that_carries_half_the_heat": 2.8}, "frequency_below_which_heat_is_carried_cm-1": {"50%": 128, "90%": 173}, "percent_of_heat_by_frequency_cm-1": {"0 to 40": 5, "40 to 60": 3, "60 to 80": 5, "80 to 100": 12, "100 to 120": 18, "120 to 140": 18, "140 to 160": 19, "160 to 180": 15, "180 to 200": 4, "over 200": 2}, "percent_of_heat_by_branch": {"1": 25, "2": 24, "3": 22, "4": 18, "5": 10, "6": 2, "7 to 9": 0}, "modes_that_carry_the_most_heat": [{"branch": 3, "at": "q = (1/21, 0, 0)", "equivalent_wavevectors": 6, "frequency_cm-1": 34, "speed_km_per_s": 5.8, "lifetime_ps": 74, "percent_of_heat": 0.8}, {"branch": 3, "at": "q = (1/21, 0, 1/13)", "equivalent_wavevectors": 6, "frequency_cm-1": 41, "speed_km_per_s": 5.2, "lifetime_ps": 84, "percent_of_heat": 0.6}, {"branch": 3, "at": "q = (0, 0, 1/13)", "equivalent_wavevectors": 2, "frequency_cm-1": 30, "speed_km_per_s": 5.8, "lifetime_ps": 130, "percent_of_heat": 0.5}, {"branch": 3, "at": "q = (1/7, 1/21, 1/13)", "equivalent_wavevectors": 12, "frequency_cm-1": 112, "speed_km_per_s": 4.3, "lifetime_ps": 55, "percent_of_heat": 0.4}, {"branch": 3, "at": "q = (1/7, 1/21, 2/13)", "equivalent_wavevectors": 12, "frequency_cm-1": 117, "speed_km_per_s": 4.2, "lifetime_ps": 56, "percent_of_heat": 0.4}, {"branch": 3, "at": "q = (2/21, 1/21, 1/13)", "equivalent_wavevectors": 12, "frequency_cm-1": 87, "speed_km_per_s": 4.8, "lifetime_ps": 39, "percent_of_heat": 0.4}, {"branch": 2, "at": "q = (0, 1/21, 1/13)", "equivalent_wavevectors": 6, "frequency_cm-1": 27, "speed_km_per_s": 3.5, "lifetime_ps": 100, "percent_of_heat": 0.4}, {"branch": 3, "at": "q = (1/7, 1/21, 0)", "equivalent_wavevectors": 12, "frequency_cm-1": 112, "speed_km_per_s": 4.2, "lifetime_ps": 47, "percent_of_heat": 0.3}], "heat_capacity_weighted_anharmonic_linewidth_percent_of_frequency": 0.24, "cubic_forces_at_classical_thermal_displacements_percent_of_harmonic": 15, "four_phonon_percent_of_heat_carrying_phonons_scattering": 25, "tunnelling_percent_of_conductivity": 0}, "structure": {"cell": {"a": 3.11, "c": 4.943}, "sites": [["Ta", "2d", "1/3", "2/3", 0.2534], ["C", "1a", 0, 0, 0]], "relaxed_in": "r²SCAN", "starting_structure": "a measured one from the Crystallography Open Database"}, "ground_state": {"method": "r²SCAN", "program": "dft", "energy_above_hull_meV_per_atom": 0, "magnetic_order": "none"}, "notes_on_the_results": {"notes": ["Its phonons live so long that scattering by electrons, which is left out, may well dominate. So the conductivity may be several times too high, and fall too fast with temperature.", "The conductivity would be 101% higher without four-phonon scattering, and 32% lower in the relaxation-time approximation. The rise without four-phonon scattering is more than those collisions' share suggests, partly since it rests on modes with little other scattering, which are sampled coarsely.", "A separate calculation of its harmonic spectrum, by frozen waves, found no imaginary mode at its own wavevectors.", "The remaining notes are on the crystal's structure and ground state.", "Learned potentials relaxed some other structures of this formula and put them higher, and DFT didn't calculate them, so one may still be lower."]}, "run_times": {"this_property": ["Drawing of randomly displaced supercells: 1 s on 4 vCPUs (AMD EPYC).", "r²SCAN single point, 98 runs: from 5 s (18 atoms, 80 k-points) to 62 s (30 atoms, 105 k-points) on 16 vCPUs, summing to 26 min.", "r²SCAN single point, 2 runs (18 atoms, 60 k-points): 13 to 35 s each on 4 vCPUs.", "phono3py and FourPhonon, phonon Boltzmann transport with three-phonon scattering and randomly sampled four-phonon processes, after a fit of force constants to given forces (3 atoms, 5,733 three-phonon q-points): 6.8 min on 16 vCPUs (AMD EPYC).", "Together these used 8.9 vCPU-hours."]}}